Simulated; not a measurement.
{"series": "the step X–Y + H₂ → X–H + H–Y (X and Y are the bond's own atoms), at the bonds of one interface in a stack of amorphous HfO₂ on monolayer MoS₂, at interface 1, monolayer MoS₂ under amorphous HfO₂", "what_changes": "the bond", "about": "These values are gathered from the members' own records, and the series may have further members that aren't given here. A pair of members is compared in the methods that have both. The methods disagree on it if two put it in opposite orders, each by more than any stated margin, and it's otherwise too close to tell if one is within that margin. Signs are counted likewise. A percentage is null where the mean size is within the margin. Agreement between methods doesn't show that they're right.", "quantities": [{"quantity": "the barrier from the start, in eV", "methods_and_checks": ["Plane-wave PAW DFT, with waves that fade out about a cutoff of 510 eV and end at 561, the one k-point (¼, ¼, ¼) and 0.01 eV of Gaussian smearing. A learned potential proposed each route, and r²SCAN and HSE06 each relaxed its ends and its elastic band, unless a member's note says otherwise. The other hybrids are single points on HSE06's path, and the other functionals on r²SCAN's. Each member has its own lowest route, so the partner atoms can differ, as well as what the series changes. A route has a start and an end. Each is this route's own local minimum, with the reactants or the products side by side, and their lowest form can lie well under it. In this stack r²SCAN has rVV10 and HSE06 has D3(BJ), and the others have no dispersion. Against 10 measured activation energies of H₂'s reaction with dangling bonds and of the H's loss, with zero-point terms, HSE06 was 0.35 eV off on average (16% of their size). That missed our marks, but beat predicting no change between like cases. The others' mean misses were: HISS 0.36 eV (17%), r²SCAN 0.39 eV (18%). At the Si and Ge of a channel, its barriers counted from H₂ in the gas were on average 0.33 eV too low (21%), and its energies to free an H atom 0.48 eV too high (18%). Some of the measured barriers count from H₂ dissolved in the oxide, which could move that first error by 0.1 eV (6%) either way. Those are all in Si, SiGe, SiC or SiO₂, and no other material's, passivant's or step's energy was checked."], "members": [{"member": "one of the stack's own Hf–O bonds, at Hf63–O190, 2.1 Å into the amorphous HfO₂ from interface 1, monolayer MoS₂ under amorphous HfO₂", "note": "The two paths differ in whether Hf92–O174 changes, so some of the functionals' spread may come from that.", "HSE06": 0.65, "HISS": 0.73, "r²SCAN": 0.6, "RPBE": 0.52}, {"member": "one of the stack's own Hf–O bonds, at Hf69–O160, 1.6 Å into the amorphous HfO₂ from interface 1, monolayer MoS₂ under amorphous HfO₂", "note": "The two paths differ in whether Hf77–O160 changes, so some of the functionals' spread may come from that.", "HSE06": 0.54, "HISS": 0.59, "r²SCAN": 0.56, "RPBE": 0.58}], "agreement": {"margin": 0.05, "all methods": {"on_each_member's_sign": {"agree": 2, "disagree": 0}, "on_each_pair's_order": {"agree": 0, "disagree": 1}}, "HISS against HSE06": {"on_each_member's_sign": {"agree": 2, "disagree": 0}, "on_each_pair's_order": {"agree": 1, "disagree": 0}, "mean_difference": 0.065, "mean_absolute_difference_as_percent_of_the_mean_size": 10.9, "mean_absolute_difference_in_changes_between_members_as_percent_of_their_mean_size": 27.3}, "r²SCAN against HSE06": {"on_each_member's_sign": {"agree": 2, "disagree": 0}, "on_each_pair's_order": {"agree": 0, "disagree": 0, "too_close_to_tell": 1}, "mean_difference": -0.015, "mean_absolute_difference_as_percent_of_the_mean_size": 5.9, "mean_absolute_difference_in_changes_between_members_as_percent_of_their_mean_size": 63.6}, "RPBE against HSE06": {"on_each_member's_sign": {"agree": 2, "disagree": 0}, "on_each_pair's_order": {"agree": 0, "disagree": 1}, "mean_difference": -0.045, "mean_absolute_difference_as_percent_of_the_mean_size": 14.3, "mean_absolute_difference_in_changes_between_members_as_percent_of_their_mean_size": 154.5}}}, {"quantity": "the reverse barrier, in eV", "methods_and_checks": ["Plane-wave PAW DFT, with waves that fade out about a cutoff of 510 eV and end at 561, the one k-point (¼, ¼, ¼) and 0.01 eV of Gaussian smearing. A learned potential proposed each route, and r²SCAN and HSE06 each relaxed its ends and its elastic band, unless a member's note says otherwise. The other hybrids are single points on HSE06's path, and the other functionals on r²SCAN's. Each member has its own lowest route, so the partner atoms can differ, as well as what the series changes. A route has a start and an end. Each is this route's own local minimum, with the reactants or the products side by side, and their lowest form can lie well under it. In this stack r²SCAN has rVV10 and HSE06 has D3(BJ), and the others have no dispersion. Against 10 measured activation energies of H₂'s reaction with dangling bonds and of the H's loss, with zero-point terms, HSE06 was 0.35 eV off on average (16% of their size). That missed our marks, but beat predicting no change between like cases. The others' mean misses were: HISS 0.36 eV (17%), r²SCAN 0.39 eV (18%). At the Si and Ge of a channel, its barriers counted from H₂ in the gas were on average 0.33 eV too low (21%), and its energies to free an H atom 0.48 eV too high (18%). Some of the measured barriers count from H₂ dissolved in the oxide, which could move that first error by 0.1 eV (6%) either way. Those are all in Si, SiGe, SiC or SiO₂, and no other material's, passivant's or step's energy was checked."], "members": [{"member": "one of the stack's own Hf–O bonds, at Hf63–O190, 2.1 Å into the amorphous HfO₂ from interface 1, monolayer MoS₂ under amorphous HfO₂", "note": "The two paths differ in whether Hf92–O174 changes, so some of the functionals' spread may come from that.", "HSE06": 0.24, "HISS": 0.32, "r²SCAN": 0.16, "RPBE": 0.11}, {"member": "one of the stack's own Hf–O bonds, at Hf69–O160, 1.6 Å into the amorphous HfO₂ from interface 1, monolayer MoS₂ under amorphous HfO₂", "note": "The two paths differ in whether Hf77–O160 changes, so some of the functionals' spread may come from that.", "HSE06": 0.25, "HISS": 0.33, "r²SCAN": 0.22, "RPBE": 0.19}], "agreement": {"margin": 0.05, "all methods": {"on_each_member's_sign": {"agree": 2, "disagree": 0}, "on_each_pair's_order": {"agree": 0, "disagree": 0, "too_close_to_tell": 1}}, "HISS against HSE06": {"on_each_member's_sign": {"agree": 2, "disagree": 0}, "on_each_pair's_order": {"agree": 0, "disagree": 0, "too_close_to_tell": 1}, "mean_difference": 0.08, "mean_absolute_difference_as_percent_of_the_mean_size": 32.7, "mean_absolute_difference_in_changes_between_members_as_percent_of_their_mean_size": null}, "r²SCAN against HSE06": {"on_each_member's_sign": {"agree": 2, "disagree": 0}, "on_each_pair's_order": {"agree": 0, "disagree": 0, "too_close_to_tell": 1}, "mean_difference": -0.055, "mean_absolute_difference_as_percent_of_the_mean_size": 22.4, "mean_absolute_difference_in_changes_between_members_as_percent_of_their_mean_size": null}, "RPBE against HSE06": {"on_each_member's_sign": {"agree": 2, "disagree": 0}, "on_each_pair's_order": {"agree": 0, "disagree": 0, "too_close_to_tell": 1}, "mean_difference": -0.095, "mean_absolute_difference_as_percent_of_the_mean_size": 38.8, "mean_absolute_difference_in_changes_between_members_as_percent_of_their_mean_size": null}}}, {"quantity": "the reaction energy, in eV", "methods_and_checks": ["Plane-wave PAW DFT, with waves that fade out about a cutoff of 510 eV and end at 561, the one k-point (¼, ¼, ¼) and 0.01 eV of Gaussian smearing. A learned potential proposed each route, and r²SCAN and HSE06 each relaxed its ends and its elastic band, unless a member's note says otherwise. The other hybrids are single points on HSE06's path, and the other functionals on r²SCAN's. Each member has its own lowest route, so the partner atoms can differ, as well as what the series changes. A route has a start and an end. Each is this route's own local minimum, with the reactants or the products side by side, and their lowest form can lie well under it. In this stack r²SCAN has rVV10 and HSE06 has D3(BJ), and the others have no dispersion. Against 10 measured activation energies of H₂'s reaction with dangling bonds and of the H's loss, with zero-point terms, HSE06 was 0.35 eV off on average (16% of their size). That missed our marks, but beat predicting no change between like cases. The others' mean misses were: HISS 0.36 eV (17%), r²SCAN 0.39 eV (18%). At the Si and Ge of a channel, its barriers counted from H₂ in the gas were on average 0.33 eV too low (21%), and its energies to free an H atom 0.48 eV too high (18%). Some of the measured barriers count from H₂ dissolved in the oxide, which could move that first error by 0.1 eV (6%) either way. Those are all in Si, SiGe, SiC or SiO₂, and no other material's, passivant's or step's energy was checked."], "members": [{"member": "one of the stack's own Hf–O bonds, at Hf63–O190, 2.1 Å into the amorphous HfO₂ from interface 1, monolayer MoS₂ under amorphous HfO₂", "note": "The two paths differ in whether Hf92–O174 changes, so some of the functionals' spread may come from that.", "HSE06": 0.41, "HISS": 0.4, "r²SCAN": 0.43, "RPBE": 0.41}, {"member": "one of the stack's own Hf–O bonds, at Hf69–O160, 1.6 Å into the amorphous HfO₂ from interface 1, monolayer MoS₂ under amorphous HfO₂", "note": "The two paths differ in whether Hf77–O160 changes, so some of the functionals' spread may come from that.", "HSE06": 0.29, "HISS": 0.26, "r²SCAN": 0.34, "RPBE": 0.39}], "agreement": {"margin": 0.05, "all methods": {"on_each_member's_sign": {"agree": 2, "disagree": 0}, "on_each_pair's_order": {"agree": 0, "disagree": 0, "too_close_to_tell": 1}}, "HISS against HSE06": {"on_each_member's_sign": {"agree": 2, "disagree": 0}, "on_each_pair's_order": {"agree": 1, "disagree": 0}, "mean_difference": -0.02, "mean_absolute_difference_as_percent_of_the_mean_size": 5.7, "mean_absolute_difference_in_changes_between_members_as_percent_of_their_mean_size": 16.7}, "r²SCAN against HSE06": {"on_each_member's_sign": {"agree": 2, "disagree": 0}, "on_each_pair's_order": {"agree": 1, "disagree": 0}, "mean_difference": 0.035, "mean_absolute_difference_as_percent_of_the_mean_size": 10.0, "mean_absolute_difference_in_changes_between_members_as_percent_of_their_mean_size": 25.0}, "RPBE against HSE06": {"on_each_member's_sign": {"agree": 2, "disagree": 0}, "on_each_pair's_order": {"agree": 0, "disagree": 0, "too_close_to_tell": 1}, "mean_difference": 0.05, "mean_absolute_difference_as_percent_of_the_mean_size": 14.3, "mean_absolute_difference_in_changes_between_members_as_percent_of_their_mean_size": 83.3}}}, {"quantity": "the top's height over the separated reactants, with the site neutral, any molecule in the gas and any carrier at the band edge of monolayer MoS₂, in eV", "methods_and_checks": ["Plane-wave PAW DFT, with waves that fade out about a cutoff of 510 eV and end at 561, the one k-point (¼, ¼, ¼) and 0.01 eV of Gaussian smearing. A learned potential proposed each route, and r²SCAN and HSE06 each relaxed its ends and its elastic band, unless a member's note says otherwise. The other hybrids are single points on HSE06's path, and the other functionals on r²SCAN's. Each member has its own lowest route, so the partner atoms can differ, as well as what the series changes. A route has a start and an end. Each is this route's own local minimum, with the reactants or the products side by side, and their lowest form can lie well under it. In this stack r²SCAN has rVV10 and HSE06 has D3(BJ), and the others have no dispersion. Against 10 measured activation energies of H₂'s reaction with dangling bonds and of the H's loss, with zero-point terms, HSE06 was 0.35 eV off on average (16% of their size). That missed our marks, but beat predicting no change between like cases. The others' mean misses were: HISS 0.36 eV (17%), r²SCAN 0.39 eV (18%). At the Si and Ge of a channel, its barriers counted from H₂ in the gas were on average 0.33 eV too low (21%), and its energies to free an H atom 0.48 eV too high (18%). Some of the measured barriers count from H₂ dissolved in the oxide, which could move that first error by 0.1 eV (6%) either way. Those are all in Si, SiGe, SiC or SiO₂, and no other material's, passivant's or step's energy was checked."], "members": [{"member": "one of the stack's own Hf–O bonds, at Hf63–O190, 2.1 Å into the amorphous HfO₂ from interface 1, monolayer MoS₂ under amorphous HfO₂", "note": "The two paths differ in whether Hf92–O174 changes, so some of the functionals' spread may come from that.", "HSE06": 0.96, "HISS": 1.22, "r²SCAN": 0.98, "RPBE": 1.47}, {"member": "one of the stack's own Hf–O bonds, at Hf69–O160, 1.6 Å into the amorphous HfO₂ from interface 1, monolayer MoS₂ under amorphous HfO₂", "note": "The two paths differ in whether Hf77–O160 changes, so some of the functionals' spread may come from that.", "HSE06": 1.04, "HISS": 1.28, "r²SCAN": 1.15, "RPBE": 1.76}], "agreement": {"margin": 0.05, "all methods": {"on_each_member's_sign": {"agree": 2, "disagree": 0}, "on_each_pair's_order": {"agree": 1, "disagree": 0}}, "HISS against HSE06": {"on_each_member's_sign": {"agree": 2, "disagree": 0}, "on_each_pair's_order": {"agree": 1, "disagree": 0}, "mean_difference": 0.25, "mean_absolute_difference_as_percent_of_the_mean_size": 25.0, "mean_absolute_difference_in_changes_between_members_as_percent_of_their_mean_size": 25.0}, "r²SCAN against HSE06": {"on_each_member's_sign": {"agree": 2, "disagree": 0}, "on_each_pair's_order": {"agree": 1, "disagree": 0}, "mean_difference": 0.065, "mean_absolute_difference_as_percent_of_the_mean_size": 6.5, "mean_absolute_difference_in_changes_between_members_as_percent_of_their_mean_size": 112.5}, "RPBE against HSE06": {"on_each_member's_sign": {"agree": 2, "disagree": 0}, "on_each_pair's_order": {"agree": 1, "disagree": 0}, "mean_difference": 0.615, "mean_absolute_difference_as_percent_of_the_mean_size": 61.5, "mean_absolute_difference_in_changes_between_members_as_percent_of_their_mean_size": 262.5}}}]}